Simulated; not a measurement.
{"formula": "NbPd12In3", "space_group": "P4/mmm", "property": "optical response and colour of a metal", "method": {"name": "r²SCAN", "program": "dft", "known_error": "In our tests on 21 metals, its reflectance near 633 nm missed the measured one by 4 percentage points in the median, but by 19 to 28 in copper, TiN and AuAl₂, and in an earlier test by 38 in VN."}, "notes": ["The spectrum is that of independent particles, without local fields or spin–orbit coupling. The free electrons' damping isn't calculated, but taken as 0.1 eV. The transitions between bands are smeared by 0.1 eV, and their lifetimes, which would smooth peaks and dips, are left out.", "A reflectance is a flat surface's at normal incidence, and the colour is that of its mirror reflection in daylight. They and ε are means over polarisations. The film is free-standing and has that mean ε, and the sunlight is AM1.5G. The sphere is far smaller than the wavelength, and a value for a range is a mean over photon energy.", "The lowest plasmon is taken as the first energy at which ε₁ rises through zero with an ε₂ under 2, or under 5 if that zero is sharp."], "values": {"unscreened_plasma_energy_of_free_electrons_eV": 3.38, "least_unscreened_plasma_energy_over_polarisations_eV": 2.16, "polarisation_of_plasmon_and_onset": "across c", "lowest_plasmon_eV": null, "interband_onset_eV": null, "reflectance_percent": {"450 nm": 58, "550 nm": 66, "633 nm": 67, "650 nm": 67}, "permittivity_at_633_nm": {"ε1": -10, "ε2": 32}, "interband_ε2": {"0.5 eV": 51, "0.75 eV": 46, "1 eV": 36, "1.25 eV": 39, "1.5 eV": 45, "2 eV": 30, "3 eV": 16, "5 eV": 5.9}, "plasmonic_quality_−ε1/ε2_at_633_nm": 0.31, "colour_CIELAB": {"L*": 84, "a*": 0, "b*": 6, "C*": 6}, "sunlight_absorbed_by_an_opaque_piece_percent": 37, "daylight_through_a_10_nm_film_percent": 17, "width_of_hyperbolic_range_eV": 0.0, "absorption_of_a_small_sphere_in_water_um2_per_um3": {"400 to 700 nm": 13, "700 to 1350 nm": 3.0}, "mean_interband_ε2_from_800_to_2500_nm": 42}, "structure": {"cell": {"a": 3.97, "c": 16.04}, "sites": [["Nb", "1a", 0, 0, 0], ["Pd", "1c", 0.5, 0.5, 0], ["Pd", "1d", 0.5, 0.5, 0.5], ["Pd", "2h", 0.5, 0.5, 0.2451], ["Pd", "4i", 0, 0.5, 0.118], ["Pd", "4i", 0, 0.5, 0.3735], ["In", "1b", 0, 0, 0.5], ["In", "2g", 0, 0, 0.2507]], "relaxed_in": "r²SCAN", "starting_structure": "a calculated one from the Alexandria database"}, "ground_state": {"method": "r²SCAN", "program": "dft", "energy_above_hull_meV_per_atom": 7, "magnetic_order": "none"}, "notes_on_the_results": {"notes": ["The free electrons' plasma energy is 3.38 eV (3.8 across c and 2.2 along c). The plasmon is given for light polarised across c, where the crystal conducts best. That polarisation's ε₁ first rises through zero at 0.67 eV, but with an ε₂ of 41 that is too damped to count as a plasmon. That polarisation has no plasmon up to 24 eV.", "Up to 8 eV, the mean ε₂ of the transitions between bands has a local peak of 48 at 1.6 eV. For light polarised across c, the ε₂ of the transitions between bands is already over 1 at 0.3 eV, the lowest energy that is looked at, so no onset is given.", "At 633 nm, depending on the polarisation, it reflects 68% across c and 65% along c, a contrast of 3 points.", "The absorption of a small sphere of it in water has no strong, clear peak between 0.5 and 5 eV, but rises to 87 μm² per μm³ by 5 eV. The sphere's plasmon needs ε₁ near −3.5 and a small ε₂.", "From 0.3 eV, the lowest energy that is looked at, to 0.66 eV, ε₁ is negative for one polarisation and positive for another, and that is the widest of several such stretches. But to count as hyperbolic it has to be larger in size than ε₂ in both, and no such range is 0.05 eV wide. Within that stretch it comes nearest at 0.41 eV, where ε is −42 + 64i across c and 46 + 70i along c."]}, "run_times": {"this_property": ["r²SCAN single point with independent-particle optics (16 atoms, 256 k-points, 128-point k-mesh for the optics, 276 bands, k·p interpolation between the k-points): 3.8 min on 4 vCPUs (AMD EPYC)."]}}